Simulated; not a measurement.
{"material": "amorphous SiO₂/largely crystalline HfO₂ with an oxide layer of 75% P and 25% Sr", "family": "dipole layers between amorphous silica and largely crystalline hafnia", "design": {"dopant": "Sr", "codopant": "P", "share": 75}, "added_cations_1e14_per_cm2": {"P": 5.44, "Sr": 1.81}, "method": "Learned potentials made this structure. NEP89 quenched the two films, and PET-MAD relaxed them, and then, with every mass set to 25 u, melted the middle of the stack at 5000 K, held it at 3200 K for 4.5 ps, cooled it to 1400 K in 9 ps and then to 100 K, and relaxed it. r²SCAN at 500 eV (PAW, Γ point, dipole correction) then relaxed it for up to 12 steps, towards 0.12 eV/Å. Atoms tagged 0 stayed where the potentials put them, and those tagged 2 moved as one body. The undoped stacks' and crystalline oxides' values were calculated beforehand in the DFT code, with the same PAW files. A threshold shift is the vacuum step of a blank, which is the same stack with a layer of HfO₂, less this stack's. In trials with P alone, no chain of bonds joined the silica to the hafnia in 3 of 16 cells. The shift of such a cell is that of two separate faces with the oxide between them, and not of a bonded gate stack.", "check_against_measurements": "This method missed its check: for six elements, differences between mean shifts were 0.32 V off, where 0.25 was allowed and predicting no change gives 0.44. That supports a large change's direction, and not its size. The other quantities are unchecked. No measured shift was compared for P. Measured with Sr alone, in other stacks: the most negative of five caps of unknown dose (Kirsch et al., Applied Physics Letters, 2008), whose shifts were 0.25 to 0.6 V in size (Sivasubramani et al., VLSI Symposium 2007).", "limits": "There is no silicon channel, gate metal or fixed charge, and the layer was put at the interface by hand. The potentials have no explicit long-range electrostatics. PET-MAD's energies favour large dipoles more than r²SCAN's do, so it probably exaggerates differences between layers. The slab's free faces can set its gap. The melt's height is fixed by an assumed volume for each oxide, which the added thickness mostly repeats.", "note": "This is one small glass. Its step scatters from glass to glass by 0.6 to 1.2 V, depending on the layer, so only the mean of many is a prediction. A state's shares are as the DFT code divides it among the atoms, and another division would give other shares.", "zero_of_the_shifts": "The blank only adds HfO₂ to HfO₂, which should shift nothing, yet its vacuum step lies 0.26 ± 0.05 V from that of the stack with no layer, for an unknown cause. So the zero of these shifts is unsure by about that much, and those from the blank were mostly more negative than the measured ones.", "threshold_shift_of_all_cells_V": {"mean": -0.526, "standard_error": 0.096, "cells": 126, "mean_from_the_stack_with_no_layer": -0.262}, "r2SCAN": {"vacuum_step_hafnia_less_silica_eV": -1.585, "slab_gap_eV": 4.432, "highest_filled_state_shares": {"O": 0.95, "Si": 0.0, "Hf": 0.01, "P": 0.05, "Sr": 0.0}, "lowest_empty_state_shares": {"O": 0.39, "Si": 0.0, "Hf": 0.61, "P": 0.0, "Sr": 0.0}, "threshold_shift_V": -0.339, "largest_force_left_eV_per_angstrom": 0.102, "dopants": {"P": {"effective_coordination_number": 3.82, "oxygen_bond_angstrom": 1.538, "share_of_its_oxygens_on_Si": 0.1, "share_of_its_oxygens_on_Hf": 0.4}, "Sr": {"effective_coordination_number": 4.72, "oxygen_bond_angstrom": 2.518, "share_of_its_oxygens_on_Si": 0.0, "share_of_its_oxygens_on_Hf": 0.6}}, "Si_O_Si_bridges": 47, "oxygens_on_one_Si": 2, "O_O_bonds": 0}, "structure_from_the_learned_potentials": {"cell_angstrom": [10.5, 10.5, 30.0], "elements": "O O O O O Si O Si O O O O Si O Si O Si O Si O O O O Si O Si Si Si O Si O O O Si O Si Si O Si Si O O Si O O Si O Si O O O O O O O Si Si O O O O Si O O O O O O Si O O Si O O O O Hf O Hf Hf Hf Hf O O O O O O O Hf O O O O O O Hf O Hf Hf O O O O O O Hf O O O O Hf O Hf O O O Hf O Hf O O O O Hf O O O O O Hf Hf Hf O O Hf Hf O O Hf O Hf Hf Hf P O P O O O O O P Sr O P O O P O O O O O O P O Sr O", "tags": "1110100010101001100111111110100100011111110100100011001110100000010000101121112222212122212111212212111121221121212122222211221222121111121121121111111111111111111111111", "positions_angstrom": [[4.193, 1.78, 10.33], [2.571, 7.819, 9.952], [5.771, 5.505, 11.294], [7.817, 4.798, 7.954], [0.116, 4.174, 12.028], [1.522, 1.25, 6.204], [5.402, 3.393, 7.698], [4.64, 0.647, 6.335], [6.445, 9.818, 12.993], [2.52, 8.545, 5.384], [3.922, 4.658, 9.722], [1.077, 5.396, 6.684], [4.477, 0.437, 9.444], [9.558, 6.74, 7.916], [8.636, 4.002, 6.798], [9.448, 0.96, 9.178], [2.852, 7.772, 11.565], [3.071, 0.876, 6.09], [10.462, 2.067, 8.557], [4.114, 8.663, 12.067], [1.58, 8.366, 12.403], [7.562, 6.706, 9.689], [4.207, 1.206, 12.905], [9.708, 5.38, 11.455], [10.175, 1.484, 11.672], [0.019, 8.363, 11.906], [5.613, 9.157, 11.73], [1.106, 8.886, 6.101], [8.219, 5.684, 12.065], [4.436, 5.568, 5.702], [0.708, 10.421, 5.641], [0.675, 2.876, 9.76], [4.964, 9.688, 5.701], [10.241, 6.297, 6.496], [1.336, 2.779, 5.598], [8.068, 9.917, 12.802], [4.242, 5.068, 11.252], [8.14, 0.027, 11.302], [3.653, 2.269, 11.786], [9.581, 0.354, 10.667], [3.234, 6.202, 11.823], [9.508, 4.968, 9.904], [2.011, 4.146, 6.23], [10.447, 9.475, 10.701], [1.316, 8.785, 7.728], [4.153, 4.334, 8.182], [2.062, 2.342, 11.913], [5.995, 3.208, 6.173], [0.04, 7.7, 5.718], [4.352, 5.691, 7.323], [10.415, 6.825, 11.443], [9.231, 8.744, 12.866], [7.597, 3.036, 6.067], [9.241, 5.176, 5.829], [3.033, 10.221, 9.269], [0.616, 2.767, 11.374], [7.055, 6.428, 11.201], [9.753, 3.099, 7.539], [6.606, 7.893, 11.616], [5.626, 4.54, 5.308], [3.855, 8.33, 7.622], [4.02, 8.399, 5.993], [4.667, 7.1, 5.257], [5.421, 1.825, 5.569], [1.115, 1.322, 7.749], [5.49, 10.024, 10.352], [2.792, 3.655, 7.584], [5.012, 0.698, 7.919], [2.661, 8.774, 8.645], [3.067, 4.83, 5.188], [4.19, 3.738, 12.154], [8.626, 5.834, 8.884], [7.419, 0.141, 19.247], [5.687, 2.966, 20.887], [2.217, 2.004, 24.81], [3.906, 5.434, 19.078], [3.979, 9.45, 20.666], [9.368, 8.231, 20.76], [7.467, 8.402, 24.383], [2.215, 5.815, 23.288], [0.466, 8.403, 24.386], [0.467, 3.151, 24.385], [7.467, 6.928, 22.995], [9.198, 0.254, 21.168], [0.466, 9.653, 22.801], [9.224, 3.01, 21.018], [0.467, 1.68, 22.996], [5.718, 7.256, 24.809], [0.467, 4.403, 22.803], [5.64, 6.815, 19.585], [9.214, 9.696, 24.757], [2.114, 8.245, 20.651], [2.276, 5.552, 21.118], [10.464, 1.162, 15.343], [9.216, 2.004, 24.809], [7.429, 7.749, 19.334], [3.967, 8.401, 24.386], [7.466, 1.679, 22.995], [5.766, 1.491, 19.42], [5.716, 5.815, 23.287], [6.896, 5.138, 18.958], [2.22, 3.022, 20.894], [5.68, 5.511, 21.158], [9.636, 0.841, 17.56], [2.216, 7.255, 24.812], [5.649, 0.296, 21.124], [5.715, 0.566, 23.285], [9.216, 7.254, 24.811], [5.683, 8.289, 21.026], [0.054, 8.21, 18.449], [3.964, 4.401, 22.804], [0.48, 9.42, 20.765], [7.466, 9.652, 22.8], [2.336, 6.722, 19.35], [3.964, 9.651, 22.802], [3.989, 0.195, 19.058], [2.214, 9.696, 24.76], [2.216, 0.566, 23.286], [0.467, 6.929, 22.996], [9.216, 0.567, 23.284], [5.716, 2.006, 24.81], [5.716, 4.447, 24.762], [2.346, 0.307, 21.161], [9.068, 5.524, 20.899], [7.466, 3.151, 24.386], [3.966, 1.679, 22.996], [2.149, 7.641, 17.354], [3.966, 6.928, 22.999], [7.464, 4.402, 22.802], [2.213, 4.446, 24.762], [7.457, 4.023, 20.688], [9.217, 5.816, 23.287], [7.488, 9.308, 20.701], [7.542, 2.62, 19.195], [9.203, 2.932, 14.066], [2.198, 1.574, 19.419], [3.951, 4.101, 20.672], [9.216, 4.445, 24.759], [0.6, 0.258, 19.394], [9.233, 1.496, 19.516], [5.717, 9.697, 24.759], [0.45, 4.164, 20.645], [9.235, 6.786, 19.256], [3.966, 3.151, 24.387], [0.722, 8.18, 17.013], [6.692, 4.498, 16.46], [9.047, 1.668, 14.748], [3.816, 10.482, 15.077], [5.81, 1.524, 14.768], [4.067, 7.998, 19.121], [8.56, 0.432, 13.964], [0.966, 9.744, 16.653], [6.544, 1.012, 16.083], [4.405, 3.776, 16.805], [0.42, 2.766, 19.198], [7.046, 5.595, 17.4], [3.963, 2.74, 19.027], [5.803, 1.69, 17.242], [4.211, 1.288, 14.48], [5.934, 6.698, 17.391], [8.485, 6.113, 17.418], [1.652, 1.499, 17.248], [0.0, 7.52, 15.937], [6.583, 10.038, 16.197], [3.54, 2.538, 14.954], [0.432, 0.726, 16.804], [0.557, 5.675, 19.187], [4.413, 9.01, 16.867], [7.957, 1.722, 15.924]]}, "structure_after_r2SCAN": {"cell_angstrom": [10.5, 10.5, 30.0], "elements": "O O O O O Si O Si O O O O Si O Si O Si O Si O O O O Si O Si Si Si O Si O O O Si O Si Si O Si Si O O Si O O Si O Si O O O O O O O Si Si O O O O Si O O O O O O Si O O Si O O O O Hf O Hf Hf Hf Hf O O O O O O O Hf O O O O O O Hf O Hf Hf O O O O O O Hf O O O O Hf O Hf O O O Hf O Hf O O O O Hf O O O O O Hf Hf Hf O O Hf Hf O O Hf O Hf Hf Hf P O P O O O O O P Sr O P O O P O O O O O O P O Sr O", "tags": "1110100010101001100111111110100100011111110100100011001110100000010000101121112222212122212111212212111121221121212122222211221222121111121121121111111111111111111111111", "positions_angstrom": [[4.209, 1.756, 10.366], [2.565, 7.82, 9.951], [5.765, 5.528, 11.214], [7.817, 4.798, 7.954], [0.074, 4.168, 12.049], [1.522, 1.25, 6.204], [5.402, 3.393, 7.698], [4.64, 0.647, 6.335], [6.429, 9.838, 13.0], [2.52, 8.545, 5.384], [3.884, 4.652, 9.717], [1.077, 5.396, 6.684], [4.484, 0.431, 9.448], [9.558, 6.74, 7.916], [8.636, 4.002, 6.798], [9.451, 0.974, 9.208], [2.849, 7.783, 11.562], [3.071, 0.876, 6.09], [10.462, 2.067, 8.557], [4.109, 8.68, 12.062], [1.574, 8.368, 12.403], [7.581, 6.729, 9.689], [4.117, 1.254, 12.983], [9.68, 5.386, 11.475], [10.234, 1.472, 11.697], [0.0, 8.377, 11.931], [5.616, 9.164, 11.734], [1.106, 8.886, 6.101], [8.19, 5.682, 12.071], [4.436, 5.568, 5.702], [0.708, 10.421, 5.641], [0.66, 2.892, 9.757], [4.964, 9.688, 5.701], [10.241, 6.297, 6.496], [1.336, 2.779, 5.598], [8.056, 9.963, 12.864], [4.243, 5.081, 11.233], [8.15, 0.105, 11.377], [3.66, 2.29, 11.8], [9.586, 0.369, 10.698], [3.243, 6.214, 11.826], [9.501, 4.984, 9.919], [2.011, 4.146, 6.23], [10.414, 9.465, 10.707], [1.316, 8.785, 7.728], [4.153, 4.334, 8.182], [2.076, 2.425, 11.897], [5.995, 3.208, 6.173], [0.04, 7.7, 5.718], [4.352, 5.691, 7.323], [10.381, 6.835, 11.487], [9.234, 8.799, 12.903], [7.597, 3.036, 6.067], [9.241, 5.176, 5.829], [3.038, 10.219, 9.271], [0.614, 2.788, 11.369], [7.053, 6.444, 11.192], [9.753, 3.099, 7.539], [6.604, 7.9, 11.63], [5.626, 4.54, 5.308], [3.855, 8.33, 7.622], [4.02, 8.399, 5.993], [4.667, 7.1, 5.257], [5.421, 1.825, 5.569], [1.115, 1.322, 7.749], [5.505, 10.011, 10.34], [2.792, 3.655, 7.584], [5.012, 0.698, 7.919], [2.661, 8.774, 8.645], [3.067, 4.83, 5.188], [4.236, 3.751, 12.137], [8.626, 5.834, 8.884], [7.158, 0.405, 19.439], [5.412, 3.208, 21.069], [1.934, 2.245, 25.007], [3.63, 5.681, 19.28], [3.69, 9.7, 20.855], [9.085, 8.478, 20.935], [7.184, 8.643, 24.58], [1.933, 6.057, 23.485], [0.184, 8.644, 24.583], [0.184, 3.392, 24.582], [7.184, 7.17, 23.192], [8.922, 0.508, 21.362], [0.183, 9.894, 22.998], [8.952, 3.258, 21.212], [0.185, 1.921, 23.193], [5.435, 7.498, 25.006], [0.184, 4.644, 23.0], [5.366, 7.073, 19.79], [8.932, 9.937, 24.954], [1.808, 8.505, 20.816], [1.994, 5.799, 21.314], [10.251, 1.413, 15.511], [8.933, 2.245, 25.006], [7.132, 8.036, 19.526], [3.685, 8.643, 24.584], [7.183, 1.92, 23.192], [5.499, 1.738, 19.599], [5.433, 6.056, 23.484], [6.687, 5.436, 19.172], [1.949, 3.271, 21.082], [5.406, 5.754, 21.353], [9.399, 1.172, 17.744], [1.934, 7.496, 25.009], [5.375, 0.546, 21.304], [5.433, 0.807, 23.482], [8.934, 7.496, 25.008], [5.393, 8.54, 21.227], [-0.371, 8.488, 18.556], [3.682, 4.642, 23.001], [0.181, 9.68, 20.966], [7.183, 9.894, 22.997], [2.066, 6.966, 19.543], [3.682, 9.893, 22.999], [3.714, 0.44, 19.245], [1.931, 9.938, 24.957], [1.933, 0.808, 23.483], [0.184, 7.171, 23.193], [8.934, 0.808, 23.481], [5.434, 2.247, 25.007], [5.433, 4.688, 24.959], [2.067, 0.561, 21.352], [8.788, 5.775, 21.104], [7.184, 3.392, 24.583], [3.684, 1.92, 23.194], [1.798, 7.9, 17.603], [3.683, 7.169, 23.196], [7.182, 4.644, 22.999], [1.931, 4.687, 24.96], [7.183, 4.275, 20.887], [8.934, 6.057, 23.484], [7.204, 9.57, 20.893], [7.265, 2.891, 19.381], [8.884, 2.963, 14.062], [1.925, 1.825, 19.62], [3.681, 4.343, 20.861], [8.933, 4.686, 24.956], [0.316, 0.517, 19.585], [8.962, 1.768, 19.709], [5.434, 9.938, 24.956], [0.171, 4.436, 20.837], [8.916, 7.039, 19.426], [3.684, 3.392, 24.584], [0.393, 8.452, 17.181], [6.38, 4.722, 16.707], [8.822, 1.742, 14.833], [3.58, 10.603, 15.166], [5.629, 1.564, 14.884], [3.781, 8.244, 19.326], [8.489, 0.417, 14.11], [0.699, 10.021, 16.877], [6.316, 1.123, 16.242], [4.091, 3.908, 16.921], [0.15, 3.045, 19.393], [6.755, 5.855, 17.593], [3.699, 2.987, 19.204], [5.593, 1.876, 17.37], [4.041, 1.381, 14.555], [5.631, 6.941, 17.6], [8.182, 6.402, 17.554], [1.414, 1.779, 17.433], [-0.25, 7.827, 16.038], [6.324, 10.156, 16.436], [3.398, 2.657, 14.991], [0.188, 1.009, 16.993], [0.259, 5.962, 19.388], [4.114, 9.194, 17.037], [7.741, 1.78, 16.011]]}, "run_times": ["melt and quench of 2 cells with the learned potential PET-MAD, 64 runs (169 atoms): 3,320 to 8,867 s each on 4 vCPUs (AMD EPYC).", "r²SCAN relaxation, 127 runs (169 atoms): 142 to 1,340 s each on 16 vCPUs (AMD EPYC, Intel Xeon).", "HSE06 single point, 4 runs (169 atoms): 420 to 1,516 s each on 16 vCPUs (AMD EPYC, Intel Xeon)."]}